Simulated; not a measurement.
{"formula": "Ta4AlC3", "space_group": "P6_3/mmc", "property": "relaxed structure and ground state", "method": {"name": "PBE+D3", "program": "dft", "in_general": "The crystal is relaxed with density functional theory in a plane-wave PAW code, using PBE+D3, with spin. That is PBE, a GGA functional, with the D3(BJ) correction for dispersion forces. DFT starts from a learned potential's guess (PET-MAD or PET-OMat) where that lies near the starting structure, and from the starting structure too where the guess goes far. A few collinear magnetic orders are tried wherever a moment survives, and the relaxation keeps the starting symmetry unless such an order lowers it. All this is at 0 K, for perfectly ordered crystals, without zero-point energy, spin–orbit coupling or a Hubbard U.", "caveats": ["Two forms have this group. This is α, of the Ti₄AlN₃ type, and β is calculated apart."]}, "structure": {"cell": {"a": 3.114, "c": 24.02}, "sites": [["Ta", "4e", 0, 0, 0.158], ["Ta", "4f", "1/3", "2/3", 0.0553], ["Al", "2c", "1/3", "2/3", 0.25], ["C", "2a", 0, 0, 0], ["C", "4f", "1/3", "2/3", 0.6083]], "relaxed_in": "PBE+D3", "starting_structure": "a measured one from the Crystallography Open Database", "before_relaxation": {"space_group": "P6_3/mmc", "cell": {"a": 3.112, "c": 24.111}, "sites": [["Ta", "4e", 0, 0, 0.158], ["Ta", "4f", "1/3", "2/3", 0.0548], ["Al", "2c", "1/3", "2/3", 0.25], ["C", "2a", 0, 0, 0], ["C", "4f", "1/3", "2/3", 0.6079]]}}, "values": {"volume_Å3_per_atom": 12.61, "density_g_per_cm3": 12.95, "formation_energy_eV_per_atom": -0.62, "band_gap_eV": 0.0, "magnetic_order": "none"}, "measured": ["Measured at an unlisted temperature: a = 3.112 Å and c = 24.111 Å (Etzkorn et al., Inorganic Chemistry, 2007; COD 4307746). The relaxed volume is 0.2% smaller. In the measured cell, the relaxed fractional coordinates put every atom within 0.02 Å of its measured place."], "notes_on_the_results": {"notes": ["Relaxed Ta₄AlC₃: space group P6_3/mmc, 16 atoms in the primitive cell, 12.61 Å³ per atom, 12.95 g/cm³", "Neighbours: Ta1 has 3 C at 2.16 Å, 3 Al at 2.85 Å and 9 Ta (3 at 3.05 and 6 at 3.11 Å). Ta2 has 6 C (3 at 2.20 and 3 at 2.24 Å) and 12 Ta (3 at 3.05, 6 at 3.11 and 3 at 3.21 Å) [TaC₆ octahedron]. Al has 6 Ta at 2.85 Å and 6 Al at 3.11 Å [anticuboctahedron]. C1 has 6 Ta at 2.24 Å. C2 has 6 Ta (3 at 2.16 and 3 at 2.20 Å).", "Formation energy: −0.620 eV per atom, from bcc Ta (space group Im-3m), fcc Al (space group Fm-3m) and graphite (space group P6_3/mmc).", "Magnetism: no moments. No lower state came from starting with parallel spins.", "Band gap (PBE+D3): none, so it is a metal. The density of states at the Fermi level, averaged over about 0.1 eV, is 0.34 per eV per atom."]}, "run_times": {"this_calculation": ["PBE+D3 single point, 5 runs (16 atoms): from 5 s (242 k-points, light settings) to 15 s (242 k-points, spin-polarised, light settings) on 4 vCPUs, summing to 52 s.", "PBE+D3 relaxation (16 atoms, 288 k-points, 5 steps): 8 s on 16 vCPUs (AMD EPYC).", "PBE+D3 single point with band energies (16 atoms, 338 k-points, bands at 116 k-points): 10 s on 16 vCPUs (Intel Xeon).", "s-dftd3, D3 dispersion energies at several volumes (16 atoms): 1 s on 4 vCPUs (AMD EPYC).", "Together these used 8.3 vCPU-minutes."]}}